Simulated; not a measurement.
{"formula": "CaScRh2", "space_group": "P4/mmm", "property": "optical response and colour of a metal", "method": {"name": "r²SCAN", "program": "dft", "known_error": "In our tests on 21 metals, its reflectance near 633 nm missed the measured one by 4 percentage points in the median, but by 19 to 28 in copper, TiN and AuAl₂, and in an earlier test by 38 in VN."}, "notes": ["The spectrum is that of independent particles, without local fields or spin–orbit coupling. The free electrons' damping isn't calculated, but taken as 0.1 eV. The transitions between bands are smeared by 0.1 eV, and their lifetimes, which would smooth peaks and dips, are left out.", "A reflectance is a flat surface's at normal incidence, and the colour is that of its mirror reflection in daylight. They and ε are means over polarisations. The film is free-standing and has that mean ε, and the sunlight is AM1.5G. The sphere is far smaller than the wavelength, and a value for a range is a mean over photon energy. The dip is the lowest clear local minimum from 390 to 750 nm, and its place is only rough.", "The lowest plasmon is taken as the first energy at which ε₁ rises through zero with an ε₂ under 2, or under 5 if that zero is sharp. The strongest peak of energy loss can lie far higher. Over 8 eV ε₁ often grazes zero, so the plasmon can be many eV wide, and another zero could have counted. Its energy hasn't been tested against measurement."], "structure": {"cell": {"a": 3.255, "c": 6.808}, "sites": [["Ca", "1a", 0, 0, 0], ["Sc", "1b", 0, 0, 0.5], ["Rh", "2h", 0.5, 0.5, 0.2799]], "relaxed_in": "r²SCAN", "starting_structure": "a calculated one from the Alexandria database"}, "values": {"unscreened_plasma_energy_of_free_electrons_eV": 5.82, "least_unscreened_plasma_energy_over_polarisations_eV": 5.51, "polarisation_of_plasmon_and_onset": "none, as they are those of the mean ε", "lowest_plasmon_eV": 10.62, "interband_onset_eV": null, "reflectance_percent": {"450 nm": 33, "550 nm": 55, "633 nm": 58, "650 nm": 60}, "permittivity_at_633_nm": {"ε1": -6.1, "ε2": 11}, "dip_in_reflectance": {"wavelength_nm": 400, "reflectance_percent": 29}, "interband_ε2": {"0.5 eV": 34, "0.75 eV": 36, "1 eV": 31, "1.25 eV": 21, "1.5 eV": 16, "2 eV": 10, "3 eV": 6.2, "5 eV": 11}, "plasmonic_quality_−ε1/ε2_at_633_nm": 0.56, "colour_CIELAB": {"L*": 78, "a*": -3, "b*": 21, "C*": 22}, "sunlight_absorbed_by_an_opaque_piece_percent": 38, "daylight_through_a_10_nm_film_percent": 42, "width_of_hyperbolic_range_eV": 0.0, "absorption_of_a_small_sphere_in_water_um2_per_um3": {"400 to 700 nm": 28, "700 to 1350 nm": 5.5}, "mean_interband_ε2_from_800_to_2500_nm": 28}, "ground_state": {"method": "r²SCAN", "program": "dft", "energy_above_hull_meV_per_atom": 20, "magnetic_order": "none"}, "notes_on_the_results": {"notes": ["The free electrons' plasma energy is 5.82 eV (6.0 across c and 5.5 along c). The mean ε₁ first rises through zero at 2.72 eV, but with an ε₂ of 6.0 that is too damped to count as a plasmon. The lowest zero that is sharp, or has little loss, is the plasmon at 10.62 eV.", "Up to 8 eV, the mean ε₂ of the transitions between bands has a local peak of 14 at 4.7 eV. It is already over 1 at 0.3 eV, the lowest energy that is looked at, so no onset is given. A clear window, in which it stays under 1 just above the plasmon, is looked for only where the plasmon lies under 5 eV.", "At 633 nm, depending on the polarisation, it reflects 59% across c and 56% along c, a contrast of 3 points.", "Between 0.5 and 5 eV, a small sphere of it in water absorbs with its most prominent peak at 2.58 eV, where its cross-section for each volume is 39 μm² per μm³ and ε is −1.9 + 6.6i for the polarisation that absorbs most. By 5 eV that cross-section has risen further, to 48. The sphere's plasmon needs ε₁ near −3.5 and a small ε₂.", "From 4.59 eV to 4.83 eV, ε₁ is negative for one polarisation and positive for another, and that is the widest of several such stretches. But to count as hyperbolic it has to be larger in size than ε₂ in both, and no such range is 0.05 eV wide. Within that stretch it comes nearest at 4.74 eV, where ε is −2.1 + 13i across c and 2.5 + 16i along c."]}, "run_times": {"this_property": ["r²SCAN single point with independent-particle optics (4 atoms, 784 k-points, 42 empty bands, k·p interpolation between the k-points): 11 min on 4 vCPUs (AMD EPYC)."]}}